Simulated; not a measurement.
{"formula": "LiBiCu2F8", "space_group": "I422", "property": "a calculation that gave no result", "of": {"calculation": "magnetocrystalline anisotropy", "settings": {"functional": "r2SCAN", "self-consistent": false}}, "method": {"name": "magnetocrystalline anisotropy, for the crystal as relaxed in r²SCAN+U (U = 3 eV on Cu)", "program": "dft"}, "notes": ["The remaining notes are on the crystal's structure and ground state.", "In our tests on five chlorides and bromides, the gap in r²SCAN with a U was up to 1.5 eV too narrow. We have tested no fluoride, whose gap may be several eV too narrow.", "r²SCAN+U can choose the wrong magnetic order, or give one to a crystal that really has none.", "Where Cu is beyond divalent, the gap and the moments can be false: r²SCAN with a U gave both to LaCuO₃, whose films are paramagnetic metals (Wang et al., arXiv:2504.07369, 2025)."], "structure": {"cell": {"a": 5.32, "c": 10.34}, "sites": [["Li", "2a", 0, 0, 0], ["Bi", "2b", 0, 0, 0.5], ["Cu", "4d", 0, 0.5, 0.25], ["F", "16k", 0.1785, 0.3139, 0.8772]], "relaxed_in": "r²SCAN+U (U = 3 eV on Cu)", "starting_structure": "a calculated one, made by putting other elements into a structure from the Materials Project or the Crystallography Open Database and relaxing it with the learned potential PET-OMat"}, "ground_state": {"method": "r²SCAN+U", "program": "dft", "energy_above_hull_meV_per_atom": 31, "magnetic_order": "antiferromagnetic"}, "notes_on_the_results": {"notes": ["The anisotropy is not settled, since the spins' response to spin–orbit coupling could not be solved in second variation. Self-consistent runs, which don't need that response, weren't made."]}, "run_times": {"this_calculation": ["r²SCAN single point with force-theorem magnetic anisotropy, stopped by an error (24 atoms, 75 k-points, spin-polarised): 45 s on 16 vCPUs (Intel Xeon).", "r²SCAN single point (24 atoms, 75 k-points, spin-polarised): 57 s on 4 vCPUs (Intel Xeon).", "pymatgen, Ewald sums of magnetic dipoles: 1 s on 4 vCPUs (Intel Xeon).", "Together these used 16 vCPU-minutes."]}}